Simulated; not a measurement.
{"formula": "AlSiSe3", "space_group": "P-31m", "property": "surface energy and band edges", "of": {"face": "(1 0 -1 2)", "termination": "half a plane of Se, with half a plane of Se at 1.01 Å, AlSi at 1.45 Å, half a plane of Se at 2.02 Å and 2 Se at 2.82 Å beneath it as cut"}, "method": {"name": "r²SCAN+rVV10 on a slab, with HSE06 for the band edges that are marked so", "program": "dft", "known_error": "In our tests on ten faces, ionisation energies were on average 0.4 eV off in HSE06 and 0.8 in r²SCAN, and up to 1.1 and 1.7 too low (MgO), and seven faces' affinities 0.3 and 0.4 eV off on average, and up to 0.9 and 1.2; the surface energy is untested."}, "notes": ["The band edges are the crystal's own, and leave out the face's states in the gap.", "Layers, chains or molecules can stay where the learned potential left them, with forces under the limit, so the outer atoms' moves are unsure.", "The cut isn't flat, but goes round some atoms.", "The cut breaks 5.0 Al–Se (2.61 Å) bonds per nm², for the two new faces together.", "The slab is bare and stoichiometric. A learned potential (PET-OMat) chose its cut and starting positions, from which r²SCAN+rVV10 relaxed it, with its middle held. A reconstruction may have been missed.", "The remaining notes are on the crystal's structure and ground state.", "The gap in r²SCAN+rVV10 is typically 20 to 30% too narrow, by our tests."], "structure": {"cell": {"a": 6.278, "c": 6.681}, "sites": [["Al", "2c", "1/3", "2/3", 0], ["Si", "2e", 0, 0, 0.1672], ["Se", "6k", 0.3541, 0, 0.2447]], "relaxed_in": "r²SCAN+rVV10", "starting_structure": "a calculated one, made by putting other elements into a structure from the Materials Project or the Crystallography Open Database and relaxing it with the learned potential PET-OMat", "slab": {"atoms": 60, "thickness_A": 17.1, "surface_cell": {"a": 6.28, "b": 12.76, "gamma": 90.0}}}, "values": {"surface_energy_J_per_m2": 0.35, "ionisation_energy_eV": 6.11, "electron_affinity_eV": 4.0, "ionisation_energy_hse06_eV": 6.39, "electron_affinity_hse06_eV": 3.88, "gap_at_face_eV": 2.0, "filled_surface_states_above_valence_top_eV": 0.12, "tensile_surface_stress_averaged_over_directions_N_per_m": 0.2, "outer_atoms_move_out_from_slab_middle_A": {"Se": -0.06}}, "ground_state": {"method": "r²SCAN+rVV10", "program": "dft", "energy_above_hull_meV_per_atom": 1, "magnetic_order": "none"}, "run_times": {"this_property": ["The learned potential PET-OMat, first guess at the structure, which DFT may not use (10 atoms): 11 s on 4 vCPUs (AMD EPYC).", "The learned potential PET-OMat, screening and relaxations of candidate slabs, 3 runs (at most 128 atoms): from 79 s to 2.4 min (both of those: 1 face) on 16 vCPUs, summing to 5.7 min.", "r²SCAN+rVV10 relaxation in a fixed cell, 6 runs (cell with vacuum): from 7 s (20 atoms, 9 k-points, 2 steps) to 49 s (60 atoms, 6 k-points, 4 steps) on 16 vCPUs (AMD EPYC), summing to 3.2 min.", "r²SCAN+rVV10 single point, 6 runs: from 8 s (10 atoms, 4×4×4 k-mesh) to 19 s (30 atoms, 16 k-points, cell with vacuum) on 4 vCPUs (AMD EPYC), summing to 79 s.", "r²SCAN+rVV10 single point, 6 runs (cell with vacuum): from 11 s (40 atoms, 2 k-points) to 77 s (90 atoms, 8 k-points) on 16 vCPUs (AMD EPYC), summing to 4.0 min.", "r²SCAN+rVV10 single point with band energies, 3 runs (cell with vacuum): from 14 s (30 atoms, 16 k-points, bands at 7 k-points) to 3.5 min (90 atoms, 8 k-points, bands at 17 k-points) on 16 vCPUs (AMD EPYC), summing to 5.6 min.", "r²SCAN+rVV10 single point with band energies, 2 runs (10 atoms, bands at 1 k-point): 6 s (48 k-points) and 7 s (4×4×4 k-mesh) on 4 vCPUs (AMD EPYC).", "HSE06 single point with band energies (10 atoms, 4×4×4 k-mesh, bands at 3 k-points): 14 s on 16 vCPUs (AMD EPYC 9R45).", "HSE06 single point, 3 runs (cell with vacuum): from 13 s (20 atoms, 4 k-points) to 1.8 min (60 atoms, 2 k-points) on 16 vCPUs (AMD EPYC), summing to 2.7 min.", "Together these used 5.8 vCPU-hours.", "These runs were for 3 cuts of its faces together."]}}